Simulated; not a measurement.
{"formula": "PuB6", "space_group": "Pm-3m", "property": "surface energy and work function", "of": {"face": "(1 1 1)", "termination": "3 B, with Pu at 0.47 Å beneath it as cut"}, "method": {"name": "r²SCAN on a slab", "program": "dft", "known_error": "In our r²SCAN tests on four faces of Fe and Ni, work functions were 0.25 to 1.0 eV too low, and Fe's mean surface energy matched measurement; other magnets' are untested."}, "notes": ["The slab was started in the crystal's magnetic order, and no other was tried at the face.", "Its f electrons can settle in other orbitals than the crystal's, which isn't checked directly. In our tests that moved a metal's surface energy by about 0.1 J/m², and made an oxide's far too high.", "The surface stress is rough: in our test on one face of a metal, it went from 0.8 to 1.9 N/m with the mesh and the thickness.", "The moments are sizes, for each element's outermost atoms, however deep those lie. Each is within a sphere whose radius is about 0.4 of its atom's shortest bond, so a change in that bond at the face changes the value by that alone.", "The cut breaks 41.0 Pu–B (3.02 Å) and 20.5 B–B (1.75 Å) bonds per nm², for the two new faces together.", "The slab is bare and stoichiometric. A learned potential (PET-OMat) chose its cut and starting positions, from which r²SCAN relaxed it. A reconstruction may have been missed, and no other thickness was tried.", "The values leave out spin–orbit coupling.", "The remaining notes are on the crystal's structure and ground state.", "A partly filled 5f shell has several states in r²SCAN, and a calculation can end in one that is up to 0.1 eV per atom above the lowest, with another gap and another ranking of the magnetic orders. In our tests, r²SCAN's volumes for metals with moments on plutonium ran from 6% too small to 10% too large.", "The ground state's moments on plutonium are the spins alone, without the orbital moments that spin–orbit coupling brings. The real moments on plutonium, and their order, may be quite different, and in many such metals they vanish.", "DFT can miss strong correlation in the 5f bands of plutonium, so the real states at the Fermi level may be quite different.", "r²SCAN can give a metal moments that are too large, or that the real one lacks, and can choose the wrong order."], "structure": {"cell": {"a": 4.113}, "sites": [["Pu", "1a", 0, 0, 0], ["B", "6f", 0.1993, 0.5, 0.5]], "relaxed_in": "r²SCAN", "starting_structure": "a measured one from the Crystallography Open Database", "slab": {"atoms": 70, "thickness_A": 11.9, "surface_cell": {"a": 5.81, "b": 10.08, "gamma": 90.0}}}, "values": {"surface_energy_J_per_m2": 1.69, "work_function_eV": 4.25, "tensile_surface_stress_averaged_over_directions_N_per_m": 1.2, "outer_atoms_move_out_from_slab_middle_A": {"B": -0.14}, "moment_within_spheres_of_topmost_atoms_μB": {"Pu": 4.84}, "their_moment_within_spheres_in_the_crystal_μB": {"Pu": 5.1}}, "ground_state": {"method": "r²SCAN", "program": "dft", "energy_above_hull_meV_per_atom": 0, "magnetic_order": "antiferromagnetic"}, "notes_on_the_results": {"notes": ["The remaining notes are on the crystal's structure and ground state.", "Spin–orbit coupling takes the ground state's density of states at the Fermi level from 0.36 to 0.21 per eV per atom."]}, "run_times": {"this_property": ["The learned potential PET-OMat, first guess at the structure, which DFT may not use (14 atoms): 12 s on 4 vCPUs (AMD EPYC).", "The learned potential PET-OMat, screening and relaxations of candidate slabs, 4 runs: from 62 s (at most 96 atoms, 1 face) to 3.4 min (at most 200 atoms, 2 faces) on 16 vCPUs (AMD EPYC), summing to 8.8 min.", "r²SCAN relaxation in a fixed cell, 3 runs (spin-polarised, cell with vacuum): from 3.7 min (28 atoms, 81 k-points, 7 steps) to 23 min (70 atoms, 28 k-points, 5 steps) on 16 vCPUs (AMD EPYC), summing to 35 min.", "r²SCAN relaxation in a fixed cell (56 atoms, 35 k-points, spin-polarised, cell with vacuum, 5 steps): 37 min on 32 vCPUs (AMD EPYC).", "r²SCAN single point, with its SCF unconverged (70 atoms, 60 k-points, spin-polarised, cell with vacuum): 17 min on 16 vCPUs (AMD EPYC).", "r²SCAN single point (70 atoms, 60 k-points, spin-polarised, cell with vacuum): 32 min on 32 vCPUs (Intel Xeon).", "r²SCAN single point, 7 runs (spin-polarised): from 19 s (14 atoms, 1,568 k-points) to 12 min (56 atoms, 70 k-points, cell with vacuum) on 16 vCPUs (AMD EPYC), summing to 22 min.", "r²SCAN relaxation in a fixed cell, with its SCF unconverged (56 atoms, 35 k-points, spin-polarised, cell with vacuum): 12 min on 16 vCPUs (AMD EPYC).", "Together these used 62 vCPU-hours.", "These runs were for 4 cuts of its faces together."]}}